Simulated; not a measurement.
{"material": "amorphous SiO₂/largely crystalline HfO₂ with an oxide layer of 75% Ba and 25% Nb", "family": "dipole layers between amorphous silica and largely crystalline hafnia", "design": {"dopant": "Nb", "codopant": "Ba", "share": 75}, "added_cations_1e14_per_cm2": {"Ba": 5.44, "Nb": 1.81}, "method": "Learned potentials made this structure. NEP89 quenched the two films, and PET-MAD relaxed them, and then, with every mass set to 25 u, melted the middle of the stack at 5000 K, held it at 3200 K for 4.5 ps, cooled it to 1400 K in 9 ps and then to 100 K, and relaxed it. r²SCAN at 500 eV (PAW, Γ point, dipole correction) then relaxed it for up to 12 steps, towards 0.12 eV/Å. Atoms tagged 0 stayed where the potentials put them, and those tagged 2 moved as one body. The undoped stacks' and crystalline oxides' values were calculated beforehand in the DFT code, with the same PAW files. A threshold shift is the vacuum step of a blank, which is the same stack with a layer of HfO₂, less this stack's.", "check_against_measurements": "This method missed its check: for six elements, differences between mean shifts were 0.32 V off, where 0.25 was allowed and predicting no change gives 0.44. That supports a large change's direction, and not its size. The other quantities are unchecked. No measured shift was compared for Ba. No measured shift was compared for Nb.", "limits": "There is no silicon channel, gate metal or fixed charge, and the layer was put at the interface by hand. The potentials have no explicit long-range electrostatics. PET-MAD's energies favour large dipoles more than r²SCAN's do, so it probably exaggerates differences between layers. The slab's free faces can set its gap. The melt's height is fixed by an assumed volume for each oxide, which the added thickness mostly repeats.", "note": "This is one small glass. Its step scatters from glass to glass by 0.6 to 1.2 V, depending on the layer, so only the mean of many is a prediction. A state's shares are as the DFT code divides it among the atoms, and another division would give other shares.", "zero_of_the_shifts": "The blank only adds HfO₂ to HfO₂, which should shift nothing, yet its vacuum step lies 0.26 ± 0.05 V from that of the stack with no layer, for an unknown cause. So the zero of these shifts is unsure by about that much, and those from the blank were mostly more negative than the measured ones.", "threshold_shift_of_all_cells_V": {"mean": -1.18, "standard_error": 0.075, "cells": 127, "mean_from_the_stack_with_no_layer": -0.92}, "r2SCAN": {"vacuum_step_hafnia_less_silica_eV": -1.126, "slab_gap_eV": 3.196, "highest_filled_state_shares": {"O": 0.94, "Si": 0.04, "Hf": 0.0, "Ba": 0.02, "Nb": 0.0}, "lowest_empty_state_shares": {"O": 0.33, "Si": 0.0, "Hf": 0.11, "Ba": 0.0, "Nb": 0.55}, "threshold_shift_V": -0.433, "largest_force_left_eV_per_angstrom": 0.621, "dopants": {"Ba": {"effective_coordination_number": 5.29, "oxygen_bond_angstrom": 2.673, "share_of_its_oxygens_on_Si": 0.67, "share_of_its_oxygens_on_Hf": 0.42}, "Nb": {"effective_coordination_number": 5.4, "oxygen_bond_angstrom": 1.953, "share_of_its_oxygens_on_Si": 0.17, "share_of_its_oxygens_on_Hf": 0.83}}, "Si_O_Si_bridges": 41, "oxygens_on_one_Si": 14, "O_O_bonds": 0}, "structure_from_the_learned_potentials": {"cell_angstrom": [10.5, 10.5, 30.0], "elements": "O O Si O O O O Si Si O O Si O O O Si O O Si Si Si O O Si O O O Si O O Si Si O O O O O Si Si O O O Si Si O O Si O O Si O O O O O O O O O Si O Si Si O O O O Si Si O O Si O Hf O Hf O Hf Hf O O Hf Hf O O O O Hf O O O O O O O Hf O Hf O Hf O Hf O O Hf O O Hf O O O Hf O Hf O O O O O Hf O O O Hf O O O O Hf Hf O Hf Hf Hf O O O Hf O O O O O Hf O O Ba O O Nb Ba O O Ba O O O Ba Ba O Nb Ba O", "tags": "0111010001010011100100100000110011000100101011101110101000011010111101111122111211212222112221121111121221112222222211111211121212211212222112221111111111111111111", "positions_angstrom": [[2.293, 9.936, 7.334], [7.003, 2.319, 11.078], [4.513, 6.827, 11.172], [4.672, 6.625, 15.365], [10.026, 10.475, 7.539], [9.219, 5.959, 14.885], [7.614, 9.796, 6.23], [3.198, 8.731, 6.74], [0.568, 2.601, 8.807], [7.717, 2.525, 16.151], [9.346, 1.275, 5.442], [5.847, 9.603, 10.027], [1.461, 1.271, 8.815], [9.196, 4.045, 5.574], [5.381, 2.483, 14.908], [6.984, 5.876, 9.743], [8.877, 6.054, 12.296], [6.15, 9.936, 8.386], [1.002, 10.329, 8.234], [0.082, 1.486, 15.176], [3.392, 6.002, 7.616], [3.493, 7.612, 7.892], [7.267, 4.338, 14.112], [0.441, 7.893, 5.939], [5.853, 1.203, 6.424], [0.282, 7.858, 7.581], [1.754, 5.787, 7.682], [6.083, 5.442, 6.881], [7.756, 4.454, 9.805], [7.148, 9.575, 10.895], [0.398, 6.431, 8.391], [9.341, 2.633, 6.363], [5.843, 5.916, 10.882], [4.254, 3.066, 10.609], [2.081, 8.043, 5.668], [0.166, 2.857, 7.265], [4.703, 9.292, 6.258], [3.245, 4.226, 9.976], [6.062, 10.117, 6.77], [10.09, 9.16, 5.358], [0.245, 2.866, 14.43], [6.029, 2.026, 8.885], [5.351, 7.478, 14.092], [9.2, 10.286, 6.134], [0.861, 9.392, 9.546], [1.684, 3.649, 9.703], [0.86, 9.188, 11.173], [9.614, 5.577, 7.796], [0.751, 0.095, 11.946], [6.583, 3.408, 15.347], [9.634, 2.573, 9.624], [6.267, 6.156, 8.324], [3.293, 5.631, 10.899], [4.55, 5.86, 6.415], [4.973, 0.487, 10.637], [10.116, 6.56, 5.428], [7.469, 5.895, 6.108], [5.995, 3.833, 6.885], [8.076, 2.392, 7.343], [5.527, 2.015, 10.375], [4.811, 8.276, 10.381], [9.087, 5.544, 6.219], [8.404, 3.198, 10.608], [3.85, 4.76, 8.586], [9.892, 8.398, 11.532], [4.098, 7.038, 18.395], [8.075, 7.044, 9.989], [9.332, 6.994, 10.987], [6.465, 2.39, 7.367], [9.171, 3.306, 11.978], [0.108, 6.408, 10.021], [8.063, 5.73, 13.795], [6.45, 4.72, 20.973], [8.356, 1.027, 20.597], [4.751, 0.568, 22.632], [8.243, 1.83, 24.211], [8.458, 10.13, 19.146], [1.197, 5.908, 20.431], [6.762, 8.901, 19.017], [6.489, 2.981, 24.64], [6.115, 4.528, 16.538], [4.818, 0.735, 20.499], [9.989, 4.416, 23.109], [10.121, 1.935, 20.56], [4.75, 5.818, 22.627], [9.996, 0.539, 24.585], [1.24, 0.573, 22.628], [4.745, 7.077, 24.208], [9.27, 0.499, 14.976], [10.05, 9.695, 17.338], [9.998, 8.231, 24.638], [8.246, 8.546, 22.825], [4.748, 8.545, 22.82], [6.55, 9.965, 20.89], [7.919, 4.851, 18.882], [4.744, 1.83, 24.211], [6.533, 7.37, 17.32], [4.666, 6.088, 20.483], [8.533, 7.617, 18.881], [8.479, 0.895, 17.192], [4.786, 4.712, 18.87], [1.24, 1.831, 24.21], [3.057, 2.037, 20.866], [1.24, 3.297, 22.819], [1.242, 7.081, 24.205], [3.033, 4.66, 20.951], [2.984, 7.193, 20.683], [6.493, 3.426, 19.321], [6.5, 0.54, 24.583], [4.743, 3.292, 22.816], [2.992, 5.788, 24.57], [9.996, 9.668, 23.112], [8.239, 5.823, 22.628], [2.991, 4.411, 23.106], [8.24, 3.296, 22.821], [1.234, 5.821, 22.625], [1.064, 7.466, 18.946], [7.025, 10.015, 17.108], [2.787, 9.463, 17.289], [2.963, 8.666, 19.18], [1.188, 9.899, 19.286], [2.993, 8.228, 24.636], [4.85, 9.711, 19.013], [3.062, 3.341, 19.316], [9.951, 4.836, 20.924], [6.494, 5.788, 24.584], [1.524, 4.613, 18.875], [6.493, 8.23, 24.642], [1.28, 0.228, 17.333], [6.499, 9.663, 23.114], [8.251, 0.573, 22.63], [1.32, 0.96, 20.588], [8.251, 6.021, 20.449], [6.492, 4.415, 23.111], [6.527, 2.038, 20.822], [9.991, 2.982, 24.638], [2.993, 0.539, 24.579], [8.245, 7.078, 24.212], [2.992, 2.98, 24.636], [6.344, 7.229, 20.228], [9.979, 9.896, 21.04], [1.245, 8.548, 22.814], [9.99, 5.789, 24.58], [2.996, 9.664, 23.111], [4.813, 2.138, 18.891], [1.485, 0.612, 15.307], [8.708, 0.466, 12.324], [7.99, 2.103, 18.749], [9.989, 7.294, 20.85], [10.056, 8.644, 19.511], [3.256, 10.183, 12.813], [5.287, 9.036, 14.388], [10.358, 1.827, 16.833], [8.573, 8.37, 15.677], [3.101, 9.955, 20.907], [4.466, 7.094, 12.772], [6.921, 6.942, 13.907], [0.69, 4.449, 12.664], [9.805, 4.365, 17.148], [2.109, 8.344, 11.693], [5.238, 6.164, 17.109], [4.794, 0.407, 16.287], [1.941, 1.743, 18.597]]}, "structure_after_r2SCAN": {"cell_angstrom": [10.5, 10.5, 30.0], "elements": "O O Si O O O O Si Si O O Si O O O Si O O Si Si Si O O Si O O O Si O O Si Si O O O O O Si Si O O O Si Si O O Si O O Si O O O O O O O O O Si O Si Si O O O O Si Si O O Si O Hf O Hf O Hf Hf O O Hf Hf O O O O Hf O O O O O O O Hf O Hf O Hf O Hf O O Hf O O Hf O O O Hf O Hf O O O O O Hf O O O Hf O O O O Hf Hf O Hf Hf Hf O O O Hf O O O O O Hf O O Ba O O Nb Ba O O Ba O O O Ba Ba O Nb Ba O", "tags": "0111010001010011100100100000110011000100101011101110101000011010111101111122111211212222112221121111121221112222222211111211121212211212222112221111111111111111111", "positions_angstrom": [[2.293, 9.936, 7.334], [7.063, 2.4, 11.077], [4.666, 6.868, 11.185], [5.368, 6.983, 15.302], [10.026, 10.475, 7.539], [9.772, 6.193, 14.499], [7.614, 9.796, 6.23], [3.198, 8.731, 6.74], [0.568, 2.601, 8.807], [8.101, 2.624, 15.654], [9.346, 1.275, 5.442], [5.932, 9.64, 10.025], [1.461, 1.271, 8.815], [9.196, 4.045, 5.574], [5.643, 3.209, 15.122], [7.077, 5.924, 9.696], [8.975, 6.116, 12.042], [6.15, 9.936, 8.386], [1.002, 10.329, 8.234], [0.899, 1.617, 14.676], [3.392, 6.002, 7.616], [3.493, 7.612, 7.892], [7.579, 4.726, 13.995], [0.441, 7.893, 5.939], [5.853, 1.203, 6.424], [0.282, 7.858, 7.581], [1.754, 5.787, 7.682], [6.083, 5.442, 6.881], [7.848, 4.508, 9.761], [7.255, 9.638, 10.856], [0.398, 6.431, 8.391], [9.341, 2.633, 6.363], [5.993, 5.974, 10.88], [4.318, 3.098, 10.616], [2.081, 8.043, 5.668], [0.166, 2.857, 7.265], [4.703, 9.292, 6.258], [3.295, 4.241, 9.996], [6.062, 10.117, 6.77], [10.09, 9.16, 5.358], [1.081, 2.813, 13.714], [6.029, 2.026, 8.885], [5.839, 7.781, 13.908], [9.2, 10.286, 6.134], [0.938, 9.383, 9.538], [1.724, 3.67, 9.706], [0.958, 9.156, 11.16], [9.614, 5.577, 7.796], [0.927, 0.044, 11.959], [7.061, 3.844, 15.287], [9.649, 2.567, 9.631], [6.267, 6.156, 8.324], [3.439, 5.665, 10.919], [4.55, 5.86, 6.415], [5.069, 0.52, 10.656], [10.116, 6.56, 5.428], [7.469, 5.895, 6.108], [5.995, 3.833, 6.885], [8.076, 2.392, 7.343], [5.594, 2.058, 10.389], [4.892, 8.321, 10.375], [9.087, 5.544, 6.219], [8.475, 3.287, 10.632], [3.85, 4.76, 8.586], [9.922, 8.496, 11.446], [5.354, 7.87, 18.191], [8.146, 7.145, 9.8], [9.373, 7.123, 10.834], [6.465, 2.39, 7.367], [9.264, 3.413, 11.975], [0.172, 6.463, 9.994], [8.441, 6.037, 13.62], [7.602, 5.502, 20.6], [9.454, 1.789, 20.174], [5.92, 1.395, 22.263], [9.412, 2.657, 23.842], [9.536, 10.9, 18.696], [2.389, 6.74, 20.102], [7.854, 9.611, 18.728], [7.658, 3.808, 24.271], [7.182, 4.906, 16.577], [5.963, 1.544, 20.134], [11.158, 5.242, 22.74], [11.205, 2.754, 20.021], [5.919, 6.645, 22.258], [11.165, 1.366, 24.216], [2.409, 1.4, 22.259], [5.914, 7.904, 23.84], [10.025, 0.697, 14.739], [11.287, 10.022, 17.138], [11.168, 9.058, 24.269], [9.415, 9.373, 22.456], [5.917, 9.372, 22.451], [7.732, 10.763, 20.528], [9.107, 5.588, 18.559], [5.913, 2.657, 23.842], [7.652, 7.732, 16.915], [5.823, 6.874, 20.186], [9.629, 8.365, 18.571], [9.296, 1.407, 16.686], [5.866, 5.492, 18.606], [2.41, 2.657, 23.841], [4.146, 2.818, 20.491], [2.409, 4.124, 22.45], [2.411, 7.908, 23.836], [4.192, 5.446, 20.616], [4.151, 8.012, 20.425], [7.628, 4.208, 18.863], [7.669, 1.366, 24.214], [5.912, 4.119, 22.448], [4.161, 6.615, 24.202], [11.165, 10.494, 22.743], [9.408, 6.65, 22.259], [4.16, 5.238, 22.737], [9.409, 4.123, 22.452], [2.404, 6.648, 22.256], [2.282, 8.277, 18.666], [8.049, 10.36, 16.753], [3.879, 10.19, 16.998], [4.123, 9.452, 18.908], [2.34, 10.709, 18.973], [4.162, 9.055, 24.268], [5.987, 10.524, 18.688], [4.202, 4.094, 18.955], [11.15, 5.609, 20.532], [7.663, 6.615, 24.215], [2.789, 5.495, 18.521], [7.662, 9.056, 24.273], [2.307, 0.856, 16.988], [7.668, 10.49, 22.745], [9.42, 1.399, 22.261], [2.409, 1.781, 20.221], [9.399, 6.797, 20.094], [7.661, 5.242, 22.742], [7.694, 2.822, 20.399], [11.16, 3.809, 24.269], [4.162, 1.366, 24.21], [9.414, 7.905, 23.844], [4.161, 3.806, 24.267], [7.521, 8.004, 19.968], [11.084, 10.718, 20.64], [2.414, 9.374, 22.446], [11.159, 6.616, 24.212], [4.165, 10.49, 22.742], [5.904, 2.914, 18.57], [2.27, 0.737, 14.925], [8.913, 0.557, 12.214], [9.039, 2.827, 18.191], [11.141, 8.072, 20.476], [11.2, 9.43, 19.117], [3.462, 10.076, 12.705], [5.701, 9.348, 14.062], [11.235, 2.192, 16.304], [9.761, 8.546, 15.577], [4.249, 10.768, 20.568], [4.777, 7.224, 12.772], [7.419, 7.339, 13.718], [0.888, 4.81, 12.504], [11.113, 4.48, 17.522], [2.116, 8.193, 11.679], [6.244, 6.69, 16.931], [5.804, 0.823, 15.818], [2.907, 2.596, 18.169]]}, "run_times": ["melt and quench of 2 cells with the learned potential PET-MAD, 64 runs (163 atoms): 2,901 to 10,385 s each on 4 vCPUs (AMD EPYC, Intel Xeon).", "r²SCAN relaxation, 127 runs (163 atoms): 127 to 1,508 s each on 16 vCPUs (AMD EPYC, Intel Xeon).", "HSE06 single point, 4 runs (163 atoms): 476 to 915 s each on 16 vCPUs (AMD EPYC, Intel Xeon)."]}